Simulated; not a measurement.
{"formula": "Y2SiO5", "space_group": "P2_1/c", "property": "point defect", "of": {"defect": "N on O's site", "site": ["O", "4e", 0.292, 0.0713, 0.3404]}, "method": {"name": "r²SCAN supercell at one k-point, searched from several starting structures in PBEsol, relaxed in VASP, given its energies by single points in our DFT code, corrected for its size, and set against HSE06's band edges", "program": "VASP 6.6.1 for the supercells' structures, with our DFT code for their energies, our DFT code for the band edges and the permittivity, and pydefect 0.10.1 for the correction", "known_error": "Twenty-four acceptors' levels were 0.26 eV from measured ones on average, and mostly too deep; formation energies were 0.5 eV off for Schottky and Frenkel pairs, nearly all in halides, and a like calculation of neutral oxygen vacancies was 0.8 eV off. All those tests but the oxygen vacancies' had VASP's energies for the supercells, and not our DFT code's. The cells weren't relaxed again in our DFT code, which would usually change the energies only slightly. A capture's relaxation and emission peak are more sensitive to that."}, "notes": ["No charge more positive than +3 was calculated, though it may reach one, so a level may be missing, and the formation energy too high. Only the nearest neighbours are listed, so longer bonds may be left out. HSE06 often makes so wide a gap too narrow, by a few tenths of an eV or, in the widest, by over 2 eV, so levels may lie further from one edge or both than is given, and one just inside the true gap may be missed. The edges' error also passes into the formation energies of charged states, and of those with a shallow or localised carrier.", "The remaining notes are on the crystal's structure and ground state.", "The gap in r²SCAN is typically 20 to 30% too narrow, by our tests."], "caution": "Some of these results are doubtful; see the notes after them.", "values": {"host_band_gap_eV": 6.52, "stable_charges": null, "transition_levels": [{"charges": "+3/+2", "above_valence_band_eV": null, "below_conduction_band_eV": null}, {"charges": "+2/+1", "above_valence_band_eV": null, "below_conduction_band_eV": null}, {"charges": "+1/0", "above_valence_band_eV": null, "below_conduction_band_eV": null}, {"charges": "0/-1", "above_valence_band_eV": 2.19, "below_conduction_band_eV": 4.32}], "formation_energy_with_fermi_level_at_valence_band_top_eV": {"+3": null, "+2": null, "+1": null, "0": 2.57, "-1": 4.76}, "formation_energy_with_fermi_level_in_mid_gap_eV": 1.5, "growth_for_these_energies": {"favours_the_defect": "most", "chemical_potentials_from_elements_at_0_K_eV": {"N": -1.03, "O": -4.08}, "in_equilibrium_with": ["N₂ gas at 1000 K and 1 bar", "solid Y₂O₃ from the Materials Project", "solid YSiO₂N from the Materials Project"]}, "unpaired_electrons": {"+3": null, "+2": null, "+1": 0, "0": 1, "-1": 0}, "capture_of_a_carrier": {"charge_before": 0, "captures": "electron", "zero_phonon_line_eV": 4.32, "relaxation_energy_eV": 1.39, "mean_phonon_energy_meV": 63, "huang_rhys_factor": null, "classical_barrier_to_nonradiative_capture_eV": null, "emission_peak_if_radiative_eV": 2.94, "emission_width_at_300_K_eV": 0.76}}, "structure": {"cell": {"a": 9.051, "b": 6.872, "c": 6.689, "beta": 106.13}, "sites": [["Y", "4e", 0.0268, 0.1253, 0.2325], ["Y", "4e", 0.3763, 0.1394, 0.0621], ["Si", "4e", 0.2995, 0.5884, 0.0277], ["O", "4e", 0.1153, 0.6352, 0.9922], ["O", "4e", 0.1139, 0.119, 0.94], ["O", "4e", 0.292, 0.0713, 0.3404], ["O", "4e", 0.3747, 0.0487, 0.728], ["O", "4e", 0.3961, 0.7188, 0.5216]], "relaxed_in": "r²SCAN", "starting_structure": "a calculated one from the Open Quantum Materials Database"}, "ground_state": {"method": "r²SCAN", "program": "our DFT code", "energy_above_hull_meV_per_atom": 12, "magnetic_order": "none"}, "notes_on_the_results": {"notes": ["Charges from +3 to −1 were calculated, in a supercell of 64 atoms whose images lie 9.6 Å apart. There, at one mean-value k-point, away from Γ, VASP relaxed 15 defect structures with PBEsol, and then, with r²SCAN, the best at each charge that the defect held. A relaxation stops, often at its first step in the second functional, once it is predicted to gain under 4 meV more in the first or 8 meV in the second, and that gain is counted. One that runs out of steps may have up to 50 meV left. The size correction (after Kumagai and Oba) uses a static permittivity of 12.0 to 13.8 by axis. Of three sites it is on the one that is lowest at a charge of −1, by 0.39 and 0.41 eV in PBEsol. Its other charges were started only there, and on another site its levels may differ. Of the five sites that O has, only three were calculated.", "Aligned by the mean electrostatic potential, HSE06's valence-band top lies 0.80 eV below r²SCAN's, and its conduction-band bottom 0.31 eV above r²SCAN's, whose gap is 5.41 eV with the supercell's settings. Unless it is said below, a deep level stays put while those edges move, so its depth changes by that edge's shift.", "The formation energies and levels are from single points in our DFT code with r²SCAN, at the same k-point, on the structures that VASP relaxed: the perfect cell's and the defect's at charges of +3, +2, +1, 0 and −1. The elements' energies are our DFT code's too, as the chemical potentials are. The structures, the spins, the orbitals that decide which states count and the relaxation that follows a capture are VASP's. So are r²SCAN's own gap and band edges above, and the energy by which the perfect crystal traps a carrier, which therefore compares only roughly with the energies here.", "At a charge of −1, it has 1 Si at 1.67 Å and 3 Y at 2.20 to 2.34 Å, where O had 1 Si at 1.65 Å and 3 Y at 2.25 to 2.47 Å. At a charge of 0, with one unpaired electron and 66% of the atoms' spin on one N, it has 1 Si at 1.71 Å and 3 Y at 2.28 to 2.53 Å, where O had 1 Si at 1.65 Å and 3 Y at 2.25 to 2.47 Å. At a charge of +2, with one unpaired electron and 64% of the atoms' spin on one N, it has 1 O at 1.39 Å and 3 Y at 2.39 to 2.42 Å, where O had 1 Si at 1.65 Å and 3 Y at 2.25 to 2.47 Å (of which 1 Si is now 2.41 Å away), and lies 0.4 Å off the site, and 3 O atoms have moved 0.8 to 0.9 Å off their sites. At a charge of +3, it has 2 O at 1.45 to 1.49 Å and 2 Y at 2.35 Å, where O had 1 Si at 1.65 Å and 3 Y at 2.25 to 2.47 Å (of which 1 Y is now 3.28 Å away and 1 Si is now 2.59 Å away), and lies 1.0 Å off the site, and 3 O atoms have moved 0.8 to 0.9 Å off their sites.", "At a charge of +1 it or the atoms near it can rearrange, but the best such structure that was found misses being stable by 0.29 eV where it comes nearest: it has 1 O at 1.68 Å, 1 Si at 1.72 Å and 3 Y at 2.37 to 2.52 Å, where O had 1 Si at 1.65 Å and 3 Y at 2.25 to 2.47 Å.", "At a charge of 0 the defect can capture an electron from the conduction-band bottom, which frees 4.32 eV. The atoms then move, by 2.6 amu^½ Å in mass-weighted distance, and give 1.39 eV to phonons, so the emission peaks at 2.94 eV. Of that relaxation, 0.46 eV is the correction for the cell's size, mostly for the ions' polarisation beyond it. The motion and its forces are only those within the cell. By the forces that set off that motion, the phonons' mean energy is 63 meV. That makes the band 0.70 eV wide at half its height in the cold, and 0.76 eV at 300 K. The classical barrier to capture and the Huang–Rhys factor are too sensitive to the small forces that were left on the initial structure to be given. Any error in HSE06's gap passes into these energies. Stiff modes rule the phonons' mean energy, so a Huang–Rhys factor made from it would be a lower bound. The electron is taken from its band's edge, though by this method it first traps itself in this crystal, by 0.55 eV, which would lower the zero-phonon line by as much. In our tests in GaN, this method's emission peaks were 0.15 to 0.9 eV too low.", "The closed shell at a charge of +1 came out unstable beside a stable open one, from whose structure it wasn't started. So a lower form or spin of it may have been missed, and its energy and levels aren't settled.", "These numbers aren't settled, and are only for information. With the Fermi level at the valence-band top, the formation energy came out at 1.29 eV at a charge of +1.", "N₂ and O₂ are taken as no richer than at 1000 K and 1 bar, and all else is at 0 K. With the Fermi level near enough to the valence-band top, or less than 1.76 eV below the conduction-band bottom, its energy is below zero, so it would form until it had pushed the Fermi level back.", "With two or more holes, this defect may have a lower structure than the search found, since the atoms around it can then bond or move in more ways than were tried. So the values that this is likeliest to change aren't given, and the others are for the structures that were found.", "The remaining notes are on the crystal's structure and ground state.", "The crystal lies 12 meV per atom above another structure of this formula, a measured one (COD 1542007) in space group C2/c."]}, "run_times": {"this_property": ["Our DFT code, r²SCAN single point, 7 runs: from 12 s (32 atoms, 24 k-points) to 66 s (64 atoms, 1 k-point, spin-polarised) on 4 vCPUs, summing to 4.7 min.", "Our DFT code, HSE06 single point with band energies (32 atoms, 18 k-points, bands at 2 k-points): 91 s on 16 vCPUs (AMD EPYC).", "Our DFT code, r²SCAN single point with band energies (32 atoms, 54 k-points, bands at 4 k-points): 13 s on 16 vCPUs (AMD EPYC).", "Our DFT code, r²SCAN DFPT Γ-point phonons, permittivity and Born charges with their ground state (32 atoms, 24 k-points, further k-points of its own for the field's response): 72 s on 16 vCPUs (AMD EPYC).", "pydefect, finite-size charge corrections, 18 runs: 2 to 3 s each on 4 vCPUs, summing to 47 s.", "Its runs, timed or not, include those on the perfect crystal, and any on an element, but not those behind its hull of competing phases."]}}